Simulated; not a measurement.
{"material": "amorphous Ge₂₃Sb₂₂Sn₈Se₄₇", "family": "selector and phase-change alloys", "design": {"base": "Se", "second": "Sn", "second_percent": 8, "third": "Sb", "third_percent": 22, "fourth": "Ge", "fourth_percent": 23}, "nominal_atomic_percent": {"Ge": 23.0, "Sb": 22.0, "Se": 47.0, "Sn": 8.0}, "method": "One cell of this glass, which learned potentials quenched from the melt and DFT then relaxed. One cell's values scatter about the glass's. The melts were cooled under a load, which was chosen to bring six trial glasses near their measured densities. So fast a quench leaves more disorder than a real glass has, and the composition may really crystallise or unmix. VASP then calculated the cells in r²SCAN+rVV10 at one k-point, without spin. A cell counts as relaxed if no force is over 0.15 eV/Å. A learned potential proposes how the ions follow a strain or a field, and directions in which it slides are pinned. That can leave one cell's modulus a fifth too high. The moduli are Voigt's averages, an upper bound. Neighbours are counted within 0.4 Å of the sum of their covalent radii but not across four-membered rings, and their means are over the atoms. The mean bond length averages each kind of bond's median. The formation energy is from the elements' crystals and molecules, whose runs had their own cutoff and k-meshes, with no correction. The electrons' responses are plain r²SCAN's. The spectrum is of independent electrons on a finer mesh, with the empty bands raised by HSE06's shift. Tauc's line is fitted where α is 100,000 to 400,000 per cm. The index is at 1550 nm, from that spectrum alone. The index leaves out the defects' absorption, below the Tauc gap or under 0.25 eV in r²SCAN. A nearly gapless cell's index can be a fifth from the others'.", "check_against_measurements": {"summary": "Against measurements on chalcogenide films and glasses, this method's mean error, and its root-mean-square error in a change, were: density 3% low and 4% (32 cases, and 1 with no value); Young's modulus 14% low and 20% (32 cases); index 7% high and 11% (18 cases); dielectric constant κ 4% high and 24% (8 cases, and 2 with no value); Tauc gap 22% low and 29% (27 cases). Over amorphous materials of all sorts, they were 1% high and 2% for 50 bond lengths, and 1% high and 13% for 53 coordination numbers. Between like materials the Tauc gap did no better than predicting no change. There were too few cases to judge dielectric constant κ. No formation energy or thermal conductivity was compared.", "properties": {"density": {"bar": "met", "least_change_taken_as_resolved": "10%"}, "Young's modulus": {"bar": "missed, with an error in a change of 20%, against a bar of 13% and 44% for predicting no change", "least_change_taken_as_resolved": "22%"}, "refractive index": {"bar": "missed, with an error in a change of 11%, against a bar of 3.5% and 22% for predicting no change", "least_change_taken_as_resolved": "13%"}, "mean bond length": {"bar": "missed, with an error in a change of 2.7% among films, against a bar of 2% and 22% for predicting no change", "least_change_taken_as_resolved": "4%"}, "mean coordination number": {"bar": "missed, with an error in a change of 13% (15% among films), against a bar of 10% and 69% for predicting no change", "least_change_taken_as_resolved": "17%"}}, "failed": {"Tauc gap, between like materials": "an error in a change of 29%, against a bar of 9% and 24% for predicting no change"}}, "atoms_in_the_cell": {"Ge": 23, "Sb": 22, "Se": 47, "Sn": 8}, "density_g_per_cm3": 5.11, "youngs_modulus_gpa": 24.019, "mean_coordination": 2.92, "mean_bond_length_angstrom": 2.603, "formation_energy_ev_per_atom": -0.143, "static_dielectric_constant": 24.495, "refractive_index": 3.89, "tauc_gap_ev": 0.808, "bulk_modulus_gpa": 18.806, "shear_modulus_gpa": 9.331, "electronic_dielectric_constant": 12.784, "hse06_gap_between_levels_at_gamma_ev": 0.766, "failures": [], "structure_from_the_learned_potential": {"cubic_cell_side_angstrom": 14.207, "positions_angstrom": {"Ge": [[12.243, 12.781, 6.783], [9.06, 11.326, 7.617], [3.88, 1.554, 10.881], [2.48, 7.414, 3.898], [9.184, 10.34, 5.337], [3.135, 3.818, 13.298], [8.411, 13.883, 2.587], [1.388, 9.248, 10.622], [13.095, 0.555, 0.156], [1.005, 10.794, 2.409], [12.322, 2.98, 6.344], [1.434, 12.332, 5.062], [7.027, 13.308, 10.464], [4.458, 4.365, 2.956], [9.062, 0.366, 13.553], [9.678, 11.719, 3.276], [12.145, 11.668, 3.119], [12.439, 5.596, 4.319], [1.397, 0.698, 12.535], [9.03, 4.954, 1.764], [1.673, 13.482, 7.185], [7.227, 10.779, 0.683], [8.804, 11.269, 11.435]], "Sb": [[2.638, 12.422, 9.375], [11.429, 7.895, 3.26], [13.42, 10.829, 5.346], [12.841, 6.626, 10.813], [1.655, 0.034, 3.144], [5.008, 4.078, 7.987], [5.939, 3.646, 5.057], [11.375, 1.984, 3.913], [9.751, 8.058, 9.428], [4.114, 2.384, 1.247], [4.943, 0.959, 4.367], [6.834, 2.547, 0.498], [3.306, 7.72, 7.308], [6.97, 5.414, 0.135], [8.188, 2.802, 3.082], [0.947, 6.464, 13.907], [13.013, 14.142, 2.732], [11.352, 4.703, 0.375], [10.566, 3.546, 9.915], [7.768, 6.237, 10.535], [3.274, 1.339, 6.737], [4.25, 10.354, 8.15]], "Se": [[6.956, 10.045, 12.672], [1.71, 2.122, 4.72], [3.761, 9.229, 10.565], [0.915, 7.821, 5.603], [7.013, 13.554, 4.635], [11.136, 11.783, 8.712], [0.527, 7.557, 9.155], [5.126, 0.583, 9.169], [13.961, 13.175, 12.779], [10.863, 1.76, 7.978], [10.461, 13.787, 5.397], [0.541, 8.86, 12.832], [12.255, 5.194, 8.756], [2.442, 4.35, 8.134], [9.934, 5.558, 12.081], [3.338, 10.944, 4.962], [3.496, 6.261, 13.545], [5.708, 6.588, 8.239], [4.55, 7.455, 5.016], [8.415, 4.436, 8.766], [4.825, 3.639, 11.474], [13.059, 10.637, 1.191], [11.308, 1.722, 13.287], [5.555, 9.731, 2.016], [11.93, 7.252, 0.582], [10.552, 9.414, 11.575], [10.589, 4.638, 5.52], [1.911, 8.501, 1.856], [0.362, 11.206, 9.877], [2.117, 5.166, 3.188], [0.363, 4.884, 11.802], [0.645, 2.168, 0.041], [1.53, 1.727, 10.397], [10.546, 8.449, 5.987], [12.819, 3.944, 2.51], [7.528, 13.135, 7.982], [8.969, 7.068, 2.933], [6.811, 13.105, 0.787], [3.696, 0.106, 12.779], [9.383, 10.192, 1.383], [7.043, 9.454, 5.127], [10.371, 12.441, 13.084], [2.55, 11.88, 0.736], [5.681, 6.283, 2.239], [7.833, 9.705, 8.878], [8.608, 0.93, 11.079], [13.738, 0.221, 7.7]], "Sn": [[9.433, 7.89, 13.592], [8.469, 1.126, 6.573], [8.117, 7.03, 5.665], [3.738, 9.538, 14.126], [2.687, 5.906, 10.348], [0.597, 4.937, 5.682], [11.302, 14.086, 11.076], [4.488, 12.19, 2.753]]}}, "structure_relaxed_by_dft": {"cubic_cell_side_angstrom": 14.306, "positions_angstrom": {"Ge": [[12.348, 12.887, 6.895], [9.196, 11.345, 7.755], [3.928, 1.518, 10.849], [2.482, 7.268, 3.65], [9.373, 10.315, 5.491], [3.143, 3.87, 13.27], [8.587, 14.194, 2.535], [1.363, 9.281, 10.665], [13.184, 0.596, 0.162], [1.029, 10.672, 2.459], [12.311, 3.004, 6.582], [1.412, 12.371, 5.106], [7.085, 13.312, 10.514], [4.712, 4.408, 2.707], [9.144, 0.432, 13.663], [9.717, 11.843, 3.441], [12.211, 11.788, 3.171], [12.231, 5.592, 4.81], [1.424, 0.696, 12.608], [9.174, 4.963, 1.764], [1.721, 13.494, 7.249], [7.336, 10.959, 0.755], [8.933, 11.358, 11.641]], "Sb": [[2.755, 12.439, 9.452], [11.441, 7.887, 3.529], [13.468, 10.955, 5.39], [12.97, 6.677, 10.806], [1.588, 14.269, 3.159], [4.496, 4.064, 7.599], [5.968, 3.755, 5.011], [11.365, 1.992, 4.137], [10.13, 8.257, 9.627], [4.439, 2.427, 0.958], [4.954, 1.095, 4.395], [7.064, 2.807, 0.0], [3.268, 7.937, 7.115], [7.268, 5.72, 0.002], [8.018, 2.756, 2.708], [1.044, 6.472, 13.872], [13.043, 0.002, 2.771], [11.618, 4.756, 0.646], [10.559, 3.608, 10.045], [8.131, 6.431, 10.763], [3.253, 1.309, 6.772], [4.435, 10.335, 8.358]], "Se": [[7.044, 10.136, 12.871], [1.606, 2.014, 4.79], [3.753, 9.202, 10.672], [0.604, 7.63, 4.993], [7.112, 13.868, 4.592], [11.273, 11.905, 8.849], [0.503, 7.652, 9.126], [5.221, 0.503, 9.187], [14.082, 13.291, 12.915], [10.896, 1.689, 8.218], [10.518, 13.849, 5.591], [0.496, 8.889, 12.85], [12.165, 5.26, 8.768], [1.932, 4.461, 7.999], [10.1, 5.616, 12.289], [3.334, 11.003, 4.969], [3.586, 6.331, 13.381], [5.158, 6.582, 8.348], [4.501, 7.62, 4.816], [8.319, 4.5, 9.045], [4.763, 3.672, 11.38], [13.154, 10.682, 1.282], [11.421, 1.795, 13.364], [5.659, 9.928, 2.113], [12.07, 7.312, 0.836], [10.734, 9.581, 11.861], [10.311, 4.373, 5.689], [2.045, 8.49, 1.644], [0.437, 11.304, 9.926], [2.351, 5.029, 2.88], [0.32, 4.902, 11.785], [0.679, 2.173, 0.036], [1.553, 1.654, 10.431], [10.574, 8.305, 6.276], [12.89, 4.036, 2.891], [7.58, 13.099, 8.03], [9.002, 7.01, 3.108], [6.902, 13.295, 0.78], [3.735, 0.091, 12.797], [9.485, 10.303, 1.466], [7.168, 9.513, 5.329], [10.469, 12.612, 13.255], [2.516, 11.919, 0.797], [5.802, 6.427, 2.044], [8.049, 9.711, 9.107], [8.656, 0.87, 11.159], [13.886, 0.173, 7.817]], "Sn": [[9.582, 8.05, 13.897], [8.489, 1.103, 6.753], [8.119, 7.045, 5.867], [3.936, 9.691, 14.259], [2.746, 5.931, 10.268], [0.639, 4.878, 5.511], [11.367, 14.203, 11.159], [4.454, 12.336, 2.807]]}}, "run_times": ["melt and quench on a learned NEP in LAMMPS, and an anneal on PET-MAD-S 1.6, 6 runs (100 atoms): 709 to 2,722 s each on 4 vCPUs (AMD EPYC, Intel Xeon).", "r²SCAN+rVV10 relaxation in VASP, 6 runs (100 atoms): 642 to 1,626 s each on 16 vCPUs (AMD EPYC, Intel Xeon).", "r²SCAN response to a field in VASP, 4 runs (100 atoms): 1,612 to 3,175 s each on 16 vCPUs (AMD EPYC, Intel Xeon).", "r²SCAN+rVV10 force constants in VASP, 3 runs (100 atoms): 409 to 612 s each on 16 vCPUs (AMD EPYC).", "r²SCAN+rVV10 elastic constants in VASP, 6 runs (100 atoms): 861 to 1,594 s each on 16 vCPUs (AMD EPYC, Intel Xeon).", "HSE06 levels in VASP, 4 runs (100 atoms): 160 to 326 s each on 16 vCPUs (AMD EPYC).", "r²SCAN optical spectrum in VASP, 4 runs (100 atoms): 430 to 587 s each on 16 vCPUs (AMD EPYC, Intel Xeon)."]}